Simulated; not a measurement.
{"formula": "Bi4Ge3O12", "space_group": "I-43d", "property": "relaxed structure and ground state", "method": {"name": "vdW-DF2", "program": "VASP 6.6.1", "in_general": "The crystal is relaxed with density functional theory in VASP, a plane-wave PAW code, using vdW-DF2, a nonlocal van der Waals functional, with spin. DFT starts from a learned potential's guess (PET-MAD or PET-OMat) where that lies near the starting structure, and from the starting structure too where the guess goes far. A few collinear magnetic orders are tried wherever a moment survives, and the relaxation keeps the starting symmetry unless such an order lowers it. All this is at 0 K, for perfectly ordered crystals, without zero-point energy, spin–orbit coupling or a Hubbard U. VASP gives the energies, forces and stresses, and our own optimiser moves the atoms and the cell, with the stress corrected for the finite cutoff.", "caveats": ["Spin–orbit coupling, which is left out, may narrow this gap. In our tests on 266 insulators with bismuth, pooled over methods from PBE and r²SCAN to hybrids and G₀W₀, it took 0.45 eV off the gap in the median, and up to 1.7."]}, "values": {"volume_Å3_per_atom": 16.86, "density_g_per_cm3": 6.46, "formation_energy_eV_per_atom": -1.6, "band_gap_eV": 3.26, "least_direct_gap_eV": 3.3, "magnetic_order": "none"}, "structure": {"cell": {"a": 10.861}, "sites": [["Bi", "16c", 0.0872, 0.0872, 0.0872], ["Ge", "12a", 0.375, 0, 0.25], ["O", "48e", 0.0404, 0.1251, 0.6801]], "relaxed_in": "vdW-DF2", "starting_structure": "a measured one from the Crystallography Open Database", "before_relaxation": {"space_group": "I-43d", "cell": {"a": 10.524}, "sites": [["Bi", "16c", 0.0875, 0.0875, 0.0875], ["Ge", "12a", 0.375, 0, 0.25], ["O", "48e", 0.0377, 0.1233, 0.6805]]}}, "measured": ["Measured at an unlisted temperature: a = 10.524 Å (Kristallografiya 35, 361, 1990; COD 1536787). The relaxed volume is 9.9% larger. In the measured cell, the relaxed fractional coordinates put every atom within 0.04 Å of its measured place."], "notes_on_the_results": {"notes": ["Relaxed Bi₄Ge₃O₁₂: space group I-43d, 38 atoms in the primitive cell, 16.86 Å³ per atom, 6.46 g/cm³", "Neighbours: Bi has 6 O (3 at 2.25 and 3 at 2.67 Å). Ge has 4 O at 1.81 Å [GeO₄ tetrahedron, angles 105 to 119°]. O has 1 Ge at 1.81 Å and 2 Bi at 2.25 and 2.67 Å. The shortest Bi–Ge distance is 3.71 Å.", "Formation energy: −1.600 eV per atom, from rhombohedral Bi (space group R-3m), Ge (space group Fd-3m) and O₂ molecules.", "Magnetism: no moments survive from a start with parallel spins.", "Band gap (vdW-DF2): 3.26 eV, indirect, from H to a point near k = (0.53, 0, 0). At their nearest, the two edges' k-points lie 0.27 Å⁻¹ apart. The least direct gap is 3.30 eV, at a point near k = (0.73, 0.07, 0). Spin–orbit coupling, which is left out, may narrow this gap. In our tests on 266 insulators with bismuth, pooled over methods from PBE and r²SCAN to hybrids and G₀W₀, it took 0.45 eV off the gap in the median, and up to 1.7. Here k is in the reciprocal axes of the conventional cell."]}, "run_times": {"this_calculation": ["The learned potential PET-MAD, first guess at the structure, which DFT may not use (38 atoms): 11 s on 4 vCPUs (AMD EPYC).", "VASP, vdW-DF2 single point, 2 runs (38 atoms): 2.7 min (2×2×2 k-mesh, spin-polarised, light settings) and 2.9 min (32 k-points) on 32 vCPUs.", "The learned potential PET-OMat, finite-difference Hessian to precondition DFT's relaxation (38 atoms): 11 s on 4 vCPUs (AMD EPYC).", "VASP, vdW-DF2 relaxation (38 atoms, 2×2×2 k-mesh, 3 steps): 7.4 min on 32 vCPUs (AMD EPYC).", "VASP, vdW-DF2 single point with band energies (38 atoms, 3×3×3 k-mesh, bands at 46 k-points): 10 min on 32 vCPUs (AMD EPYC).", "Together these used 12 vCPU-hours."]}}